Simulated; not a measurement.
{"formula": "AuTa2Se6", "space_group": "C2/m", "property": "plasma frequency and Fermi velocity", "method": {"name": "r²SCAN+rVV10", "program": "The DFT code and BoltzTraP2 26.3.1", "known_error": "In our tests on 28 metals, its plasma frequencies missed the measured ones by 13% in the median and were mostly too high, most of all in the magnets Fe and FeSn, at 1.7 and 2.6 times the measured."}, "notes": ["BoltzTraP2 interpolated the bands from 760 irreducible k-points. The sums over the Fermi surface are at 300 K, without spin–orbit coupling. The plasma frequency is Drude's, unscreened. All electrons are taken to have one mean free path λ, which isn't calculated. Correlations that make electrons heavier are left out."], "values": {"plasma_frequency_eV": 2.01, "rms_fermi_velocity_1e5_m_per_s": 3.43, "resistivity_times_mean_free_path_1e-16_ohm_m2": 48.3, "lowest_plasma_frequency_eV": 0.68, "highest_plasma_frequency_eV": 3.19, "resistivity_times_mean_free_path_along_best_axis_1e-16_ohm_m2": 20.7, "resistivity_times_mean_free_path_along_worst_axis_1e-16_ohm_m2": 284}, "structure": {"cell": {"a": 12.614, "b": 3.419, "c": 10.57, "beta": 115.99}, "sites": [["Au", "2a", 0, 0, 0], ["Ta", "4i", 0.3162, 0, 0.7063], ["Se", "4i", 0.0124, 0, 0.2444], ["Se", "4i", 0.2226, 0, 0.1322], ["Se", "4i", 0.3407, 0, 0.4594]], "relaxed_in": "r²SCAN+rVV10", "starting_structure": "a calculated one from the Alexandria database"}, "ground_state": {"method": "r²SCAN+rVV10", "program": "dft", "energy_above_hull_meV_per_atom": 19, "magnetic_order": "none"}, "notes_on_the_results": {"notes": ["The plasma frequency is 3.19 eV along b, 1.25 at 6° from [101] and 0.68 at 6° from [10−1], with a root mean square of 2.01. On their own k-mesh, these sums have 0.30 states per eV and atom at the Fermi level.", "The resistivity times λ is 20.7 × 10⁻¹⁶ Ω m² along b, 97.5 at 2° from [101] and 284 at 13° from [10−1], with a harmonic mean of 48.3."]}, "run_times": {"this_property": ["r²SCAN+rVV10 single point with band energies, 5 runs (9 atoms, 225 k-points): from 10 s (bands at 111 k-points) to 23 s (bands at 760 k-points) on 16 vCPUs, summing to 88 s.", "BoltzTraP2, band interpolation and Boltzmann transport, 3 runs (9 atoms, 3 bands): from 2 s (111 irreducible k-points) to 5 s (760 irreducible k-points) on 4 vCPUs (Intel Xeon), summing to 9 s.", "Together these used 24 vCPU-minutes."]}}